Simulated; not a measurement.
{"formula": "La2IrPdAu", "space_group": "P4/nmm", "property": "optical response and colour of a metal", "method": {"name": "r²SCAN", "program": "dft", "known_error": "In our tests on 21 metals, its reflectance near 633 nm missed the measured one by 4 percentage points in the median, but by 19 to 28 in copper, TiN and AuAl₂, and in an earlier test by 38 in VN."}, "notes": ["The spectrum is that of independent particles, without local fields or spin–orbit coupling. The free electrons' damping isn't calculated, but taken as 0.1 eV. The transitions between bands are smeared by 0.1 eV, and their lifetimes, which would smooth peaks and dips, are left out.", "A reflectance is a flat surface's at normal incidence, and the colour is that of its mirror reflection in daylight. They and ε are means over polarisations. The film is free-standing and has that mean ε, and the sunlight is AM1.5G. The sphere is far smaller than the wavelength, and a value for a range is a mean over photon energy.", "r²SCAN puts the filled d bands of Au too high, so any transitions from them begin too low, in a true metal by some tenths of an eV. r²SCAN misplaces the f levels of La, so the transitions from or to them are unreliable.", "The lowest plasmon is taken as the first energy at which ε₁ rises through zero with an ε₂ under 2, or under 5 if that zero is sharp. The strongest peak of energy loss can lie far higher. Over 8 eV ε₁ often grazes zero, so the plasmon can be many eV wide, and another zero could have counted. Its energy hasn't been tested against measurement."], "structure": {"origin_choice": 2, "cell": {"a": 4.281, "c": 13.235}, "sites": [["La", "2c", 0.25, 0.25, 0.1796], ["La", "2c", 0.25, 0.25, 0.6097], ["Ir", "2c", 0.25, 0.25, 0.3843], ["Pd", "2a", 0.75, 0.25, 0], ["Au", "2c", 0.25, 0.25, 0.8624]], "relaxed_in": "r²SCAN", "starting_structure": "a calculated one from the Alexandria database"}, "values": {"unscreened_plasma_energy_of_free_electrons_eV": 3.83, "least_unscreened_plasma_energy_over_polarisations_eV": 2.64, "polarisation_of_plasmon_and_onset": "across c", "lowest_plasmon_eV": 10.98, "interband_onset_eV": null, "reflectance_percent": {"450 nm": 50, "550 nm": 50, "633 nm": 52, "650 nm": 52}, "permittivity_at_633_nm": {"ε1": 4.3, "ε2": 21}, "interband_ε2": {"0.5 eV": 23, "0.75 eV": 20, "1 eV": 16, "1.25 eV": 22, "1.5 eV": 25, "2 eV": 21, "3 eV": 15, "5 eV": 7.2}, "colour_CIELAB": {"L*": 77, "a*": 1, "b*": 0, "C*": 1}, "sunlight_absorbed_by_an_opaque_piece_percent": 47, "daylight_through_a_10_nm_film_percent": 23, "width_of_hyperbolic_range_eV": 0.0, "absorption_of_a_small_sphere_in_water_um2_per_um3": {"400 to 700 nm": 13, "700 to 1350 nm": 4.7}, "mean_interband_ε2_from_800_to_2500_nm": 21}, "ground_state": {"method": "r²SCAN", "program": "dft", "energy_above_hull_meV_per_atom": 79, "magnetic_order": "none"}, "notes_on_the_results": {"notes": ["The free electrons' plasma energy is 3.83 eV (4.3 across c and 2.6 along c). The plasmon is given for light polarised across c, where the crystal conducts best. That polarisation's ε₁ first rises through zero at 0.79 eV, but with an ε₂ of 11 that is too damped to count as a plasmon. The lowest zero that is sharp, or has little loss, is the plasmon at 10.98 eV.", "Up to 8 eV, the mean ε₂ of the transitions between bands has a local peak of 26 at 1.4 eV. For light polarised across c, the ε₂ of the transitions between bands is already over 1 at 0.3 eV, the lowest energy that is looked at, so no onset is given. A clear window, in which it stays under 1 just above the plasmon, is looked for only where the plasmon lies under 5 eV.", "At 633 nm, depending on the polarisation, it reflects 54% across c and 47% along c, a contrast of 7 points.", "The absorption of a small sphere of it in water has no strong, clear peak between 0.5 and 5 eV, but rises to 72 μm² per μm³ by 5 eV. The sphere's plasmon needs ε₁ near −3.5 and a small ε₂.", "From 2.43 eV to 3.43 eV, ε₁ is negative for one polarisation and positive for another, and that is the widest of several such stretches. But to count as hyperbolic it has to be larger in size than ε₂ in both, and no such range is 0.05 eV wide. Within that stretch it comes nearest at 3.12 eV, where ε is −3.5 + 13i across c and 7.9 + 19i along c."]}, "run_times": {"this_property": ["r²SCAN single point with independent-particle optics (10 atoms, 256 k-points, 128-point k-mesh for the optics, 214 bands, k·p interpolation between the k-points): 3.9 min on 4 vCPUs (Intel Xeon)."]}}